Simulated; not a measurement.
{"formula": "Y8AsTe3S3", "space_group": "R-3m", "property": "plasma frequency and Fermi velocity", "method": {"name": "r²SCAN+rVV10", "program": "The DFT code and BoltzTraP2 26.3.1", "known_error": "In our tests on 28 metals, its plasma frequencies missed the measured ones by 13% in the median and were mostly too high, most of all in the magnets Fe and FeSn, at 1.7 and 2.6 times the measured."}, "notes": ["BoltzTraP2 interpolated the bands from 417 irreducible k-points. The sums over the Fermi surface are at 300 K, without spin–orbit coupling. The plasma frequency is Drude's, unscreened. All electrons are taken to have one mean free path λ, which isn't calculated. Correlations that make electrons heavier are left out."], "values": {"plasma_frequency_eV": 2.39, "rms_fermi_velocity_1e5_m_per_s": 4.23, "resistivity_times_mean_free_path_1e-16_ohm_m2": 39.2, "lowest_plasma_frequency_eV": 1.4, "highest_plasma_frequency_eV": 2.76, "resistivity_times_mean_free_path_along_best_axis_1e-16_ohm_m2": 29.6, "resistivity_times_mean_free_path_along_worst_axis_1e-16_ohm_m2": 112}, "structure": {"cell": {"a": 8.09, "c": 20.624}, "sites": [["Y", "6c", 0, 0, 0.2661], ["Y", "18h", 0.1617, 0.8383, 0.5944], ["As", "3a", 0, 0, 0], ["Te", "9d", 0.5, 0, 0.5], ["S", "9e", 0.5, 0, 0]], "relaxed_in": "r²SCAN+rVV10", "starting_structure": "a calculated one from the Alexandria database"}, "ground_state": {"method": "r²SCAN+rVV10", "program": "dft", "energy_above_hull_meV_per_atom": 58, "magnetic_order": "none"}, "notes_on_the_results": {"notes": ["The plasma frequency is 2.76 eV in the ab plane and 1.40 along c, with a root mean square of 2.39. On their own k-mesh, these sums have 0.32 states per eV and atom at the Fermi level.", "The resistivity times λ is 29.6 × 10⁻¹⁶ Ω m² in the ab plane and 112 along c, with a harmonic mean of 39.2."]}, "run_times": {"this_property": ["r²SCAN+rVV10 single point with band energies, 7 runs (15 atoms, 5×5×5 k-mesh): from 18 s (bands at 189 k-points) to 31 s (bands at 320 k-points) on 16 vCPUs, summing to 3.0 min.", "BoltzTraP2, band interpolation and Boltzmann transport, 4 runs (15 atoms, 5 bands): from 2 s (32 irreducible k-points) to 5 s (417 irreducible k-points) on 4 vCPUs (Intel Xeon), summing to 13 s.", "Together these used 49 vCPU-minutes."]}}